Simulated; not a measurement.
{"formula": "MoRhPt4", "space_group": "C2/m", "property": "Bader charges", "method": {"name": "r²SCAN, with Bader's analysis of the density", "program": "our DFT code", "known_error": "In our tests on over 100 crystals, our DFT code's and VASP's mean charges of an element differed by 0.01 e in the median, and by about 0.3 e at most, in perchlorates, where our DFT code's match a calculation with all the electrons."}, "notes": ["Sites are numbered by element in the order of the structure's list, and are given only where an element's atoms differ by 0.05 e or more.", "A Bader charge is not an oxidation state: in a salt it's usually smaller, and in an alloy it also counts how the atoms share the space.", "Our own script averages the atoms' charges, and gives any maximum of the density on a bond between two like atoms of a non-metal or metalloid to those atoms.", "Electrons between the atoms, as in an electride, count as an atom's unless the density has a maximum there.", "The values leave out spin–orbit coupling."], "values": {"mean_charges_e": {"Mo": 1.24, "Rh": 0.1, "Pt": -0.33}, "charges_of_unlike_sites_e": {"Pt1": -0.39, "Pt2": -0.28}, "mean_basin_volumes_Å3": {"Mo": 12.3, "Rh": 13.7, "Pt": 15.9}}, "structure": {"cell": {"a": 4.786, "b": 8.315, "c": 4.792, "beta": 109.93}, "sites": [["Mo", "2a", 0, 0, 0], ["Rh", "2d", 0, 0.5, 0.5], ["Pt", "4g", 0, 0.3356, 0], ["Pt", "4h", 0, 0.1626, 0.5]], "relaxed_in": "r²SCAN", "starting_structure": "a calculated one from the Alexandria database"}, "ground_state": {"method": "r²SCAN", "program": "our DFT code", "energy_above_hull_meV_per_atom": 43, "magnetic_order": "none"}, "run_times": {"this_property": ["Our DFT code, r²SCAN single point with Bader charges (6 atoms, 972 k-points): 47 s on 4 vCPUs (AMD EPYC)."]}}